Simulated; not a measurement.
{"formula": "Ca3N2", "space_group": "Ia-3", "property": "dielectric response", "method": {"name": "r²SCAN perturbation theory, at 0 K", "program": "dft", "known_error": "In our tests against measurements, in r²SCAN, electronic permittivities of main-group and closed-shell compounds were typically 4% too high (65 crystals), and static ones under 20 were 4% off (85, mostly measured at room temperature)."}, "notes": ["The indices and the reflectance, at normal incidence, hold well below the gap and above the vibrations, and the polarisability is by Clausius and Mossotti's relation.", "Tensors have x along a and y in the plane of a and b, and a Born tensor is that of the atom at its site's listed position, with a row for each direction of the field. An element's sites are numbered in the structure's order.", "The listed frequencies are harmonic, at Γ and transverse, with each degenerate set given once. Stability away from Γ wasn't calculated.", "The remaining notes are on the crystal's structure and ground state.", "The gap in r²SCAN is typically 20 to 30% too narrow, by our tests."], "caution": "Some of these results are doubtful; see the notes after them.", "values": {"static_permittivity": 12.3, "electronic_permittivity": 5.37, "ionic_permittivity": 6.95, "refractive_index": 2.32, "principal_refractive_indices": [2.318, 2.318, 2.318], "birefringence": 0.0, "reflectance_below_the_gap": 0.158, "electronic_polarisability_Å3_per_formula_unit": 13.1, "static_permittivity_tensor": [[12.3, 0, 0], [0, 12.3, 0], [0, 0, 12.3]], "electronic_permittivity_tensor": [[5.37, 0, 0], [0, 5.37, 0], [0, 0, 5.37]], "born_charges_e": [{"site": "Ca", "mean": 1.94, "tensor": [[1.78, -0.17, 0.03], [-0.09, 1.86, -0.06], [0.01, -0.01, 2.18]]}, {"site": "N1", "mean": -2.91, "tensor": [[-2.91, 0.25, 0.23], [0.23, -2.91, 0.25], [0.25, 0.23, -2.91]]}, {"site": "N2", "mean": -2.91, "tensor": [[-2.9, 0, 0], [0, -2.87, -0.32], [0, -0.32, -2.97]]}], "infrared_active_frequencies_cm-1": [134, 147, 154, 192, 233, 247, 260, 284, 297, 322, 337, 342, 346, 381, 458, 478], "permittivity_that_each_adds": [0.02, 0.09, 0.06, 0.0, 0.02, 0.06, 0.0, 0.02, 0.02, 0.12, 0.03, 2.61, 3.83, 0.03, 0.01, 0.01], "other_optical_frequencies_cm-1": [141, 143, 143, 152, 154, 157, 158, 168, 178, 185, 196, 209, 222, 226, 240, 258, 265, 285, 291, 305, 313, 321, 322, 331, 332, 342, 361, 378, 433, 457, 466, 467], "highest_polar_longitudinal_frequency_cm-1": 518}, "structure": {"cell": {"a": 11.402}, "sites": [["Ca", "48e", 0.096, 0.1396, 0.6326], ["N", "8a", 0, 0, 0], ["N", "24d", 0.2893, 0, 0.25]], "relaxed_in": "r²SCAN", "starting_structure": "a calculated one from the Materials Project"}, "ground_state": {"method": "r²SCAN", "program": "dft", "energy_above_hull_meV_per_atom": 0, "magnetic_order": "none"}, "notes_on_the_results": {"notes": ["The k-mesh may be coarse for the vibrations. It wasn't refined further, since a small error in their forces would change the static permittivity by under 4%.", "Of the 6.95 that the ions add to the mean permittivity, 3.83 comes from the vibration at 346 cm⁻¹ (kinetic energy 82% N and 18% Ca) and 2.61 from that at 342 cm⁻¹ (85% N and 15% Ca). The lowest vibration that adds 0.1 or more is at 322 cm⁻¹ (91% N), and adds 0.12. The polar vibrations' mean frequency, weighted by what each adds and taken over inverse squares, is 326 cm⁻¹.", "The lowest optical vibration's kinetic energy is 90% Ca, and the highest one's 95% N.", "The structure's symmetry forbids piezoelectricity."]}, "run_times": {"this_property": ["r²SCAN DFPT Γ-point phonons, permittivity and Born charges with their ground state (40 atoms, 3×3×3 k-mesh, further k-points of its own for the field's response): 3.7 min on 16 vCPUs (AMD EPYC)."]}}